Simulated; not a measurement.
{"formula": "CsAgCl2", "space_group": "P4/nmm", "property": "lattice thermal conductivity", "of": {"temperature_K": 600}, "method": {"name": "the phonons' Boltzmann equation with three-phonon, four-phonon and isotope scattering, and wave-like tunnelling between branches, on forces from r²SCAN+rVV10", "program": "The DFT code, phono3py 4.13 and FourPhonon 1.3, with our own scripts for the force constants", "known_error": "In our tests near 300 K, some in PBEsol, crystals that were too anharmonic for this method or had imaginary modes came out at 0.3 to 4 times the measured value."}, "notes": ["The crystal is taken as perfectly ordered, and any mixing of its elements on one kind of site, as in a solid solution, would usually lower the conductivity, and greatly if their masses differ widely.", "An element's sites are numbered in the order in which the structure lists them.", "Wavevectors q are in the reciprocal axes of the conventional cell.", "The remaining notes are on the crystal's structure and ground state.", "r²SCAN+rVV10 puts Cu's and Ag's filled d levels too high, so such a compound's gap is typically 1 to 2 eV too narrow, and can close."], "caution": "Some of these results are doubtful; see the notes after them.", "values": {"conductivity_W_per_m_K": null}, "structure": {"origin_choice": 2, "cell": {"a": 5.001, "c": 9.742}, "sites": [["Cs", "2c", 0.25, 0.25, 0.2917], ["Ag", "2c", 0.25, 0.25, 0.8976], ["Cl", "2a", 0.75, 0.25, 0], ["Cl", "2c", 0.25, 0.25, 0.6408]], "relaxed_in": "r²SCAN+rVV10", "starting_structure": "a calculated one from the Materials Project"}, "ground_state": {"method": "r²SCAN+rVV10", "program": "dft", "energy_above_hull_meV_per_atom": 0, "magnetic_order": "none"}, "notes_on_the_results": {"notes": ["The conductivity isn't settled, since in displacements as large as thermal motion's at 600 K the cubic forces are 49.1% of the harmonic ones, and we trust force constants of the lattice at rest only up to 30%. The fitted force constants give no imaginary phonon.", "Its phonons' widths are on average 43.7% of their frequencies, counting none as over 100%, where we trust this perturbation theory only up to 8%. Without four-phonon scattering, whose calculated rates are unsure once they are so high, the mean width would be 17.8%. The solution itself came to 0.29 W/(m K), as a mean over directions. That and the figures below may be far off, and count as no values. In our tests, crystals that were too anharmonic mostly came out at 0.4 to 0.9 times their measured conductivities, but CuI at 4 times. The force constants were fitted to the forces in 90 randomly displaced supercells, with Born charges found by perturbation theory with r²SCAN.", "By direction, the solution came to 0.31 W/(m K) in the plane of a and b, and 0.26 along c.", "The heat capacity is 1.35 MJ/(m³ K). In displacements as large as classical thermal motion's, the cubic forces are 49% of the harmonic ones. The strongest bonds set that figure, which says little of a loosely held atom. Over all the modes, most of which carry little heat, the phonons' widths are on average 43.7% of their frequencies, and would be 17.8% without four-phonon scattering. Four-phonon collisions make 43% of the scattering of those that carry the heat.", "Half of the heat is carried by phonons below 31 cm⁻¹, and nine tenths below 168, in a spectrum that reaches 242. Half is carried by free paths of over 0.99 nm, in modes that hold 2.8% of the heat capacity. Half is carried by phonons that are faster than 1.7 km/s, and half by those that live longer than 0.70 ps. These medians follow whichever modes still carry the heat, so more scattering can raise them.", "By frequency, in steps of 20 cm⁻¹ from zero, the shares of the heat are 31, 30, 11, 5, 2, 3, 2, 4, 5 and 4%, with 3% above 200. By branch, counted from the lowest at each wavevector, the first 6 carry 20, 23, 15, 4, 3 and 2%, and the other 18 together 33%.", "These are the 8 modes with the largest shares of the heat on this mesh of 1,183 wavevectors, each with its number of equivalent wavevectors, its frequency, speed and lifetime, and their joint share: branch 3 at q = (1/13, 0, 1/7), ×8, 19 cm⁻¹, 2.7 km/s, 3.0 ps, 2.9%; branch 3 at q = (1/13, 0, 0), ×4, 13 cm⁻¹, 2.5 km/s, 4.1 ps, 2.0%; branch 1 at q = (0, 0, 1/7), ×2, 5 cm⁻¹, 0.94 km/s, 56 ps, 1.8%; branch 2 at q = (0, 0, 1/7), ×2, 5 cm⁻¹, 0.94 km/s, 56 ps, 1.8%; branch 2 at q = (2/13, 1/13, 1/7), ×16, 18 cm⁻¹, 2.0 km/s, 1.9 ps, 1.6%; branch 3 at q = (1/13, 1/13, 1/7), ×8, 24 cm⁻¹, 2.7 km/s, 1.9 ps, 1.6%; branch 3 at q = (0, 0, 1/7), ×2, 16 cm⁻¹, 3.2 km/s, 4.0 ps, 1.6%; branch 1 at q = (1/13, 0, 1/7), ×8, 11 cm⁻¹, 1.7 km/s, 3.8 ps, 1.5%. The modes nearest Γ also stand for the longer waves that the mesh misses, so their shares, and those of the lowest frequencies, depend on the mesh. The four-phonon rates are sampled at random, so the lifetime and share of a mode that is scattered mostly that way can be far off.", "It would be 44% higher without four-phonon scattering, the same with one isotope of each element, and the same by relaxation times, which treat every collision as resisting the flow. Tunnelling between modes gives 53% of it, or 0.15 W/(m K), which is left out of the shares of the heat above. Our own correction for the longest sound waves, which phono3py's mesh samples poorly, gives 4% of the conductivity. In grains of 100 nm, whose walls scatter every phonon, it is 0.29 W/(m K), or 100% as much. That includes 0.15 W/(m K) of tunnelling, which was calculated again with the walls' scattering added to the modes' widths. Of the heat in those grains, tunnelling aside, half is carried below 32 cm⁻¹ and nine tenths below 169, and the lowest three branches carry 56%. With tunnelling, the conductivity within such a grain is 0.30 W/(m K) along a, 0.30 along b and 0.25 along c. Tunnelling isn't calculated again for the mean values without four-phonon scattering and with one isotope of each element, but is held at 0.15 W/(m K).", "By the fitted force constants, the lowest optical mode at Γ is 31 cm⁻¹, moving the atoms mostly perpendicular to c, with 79% of its kinetic energy on Cs and 19% on Cl (19% on Cl2); and the lowest mode of the waves that double the cell, at Z, is 12 cm⁻¹, moving the atoms mostly perpendicular to c, with 45% of its kinetic energy on Ag, 34% on Cs and 21% on Cl (14% on Cl1). Under 40 cm⁻¹ the fit can be off by tens of cm⁻¹, and can hide a weak instability. A mode can be low because its atoms are heavy, so these shares needn't show which atom is held most loosely.", "At 600 K its phonons are strongly damped. Heat then also shifts their frequencies, which is left out, and can change the value by a third or more.", "A separate calculation of its harmonic spectrum, by frozen waves, found no imaginary mode at its own wavevectors."]}, "run_times": {"this_property": ["Drawing of randomly displaced supercells: 1 s on 4 vCPUs (AMD EPYC).", "r²SCAN+rVV10 single point, 28 runs: from 11 s (24 atoms, 6 k-points) to 18 s (40 atoms, 3 k-points) on 4 vCPUs (AMD EPYC), summing to 6.8 min.", "r²SCAN+rVV10 single point, 66 runs: from 6 s (32 atoms, 6 k-points) to 18 s (40 atoms, 2×2×2 k-mesh) on 16 vCPUs, summing to 11 min.", "r²SCAN DFPT permittivity and Born charges with their ground state (8 atoms, 75 k-points, further k-points of its own for the field's response): 10 s on 16 vCPUs (AMD EPYC).", "phono3py and FourPhonon, phonon Boltzmann transport with three-phonon scattering and randomly sampled four-phonon processes, after a fit of force constants to given forces (8 atoms, 1,183 three-phonon q-points): 3.1 min on 16 vCPUs (Intel Xeon).", "Together these used 4.2 vCPU-hours."]}}